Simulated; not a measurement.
{"formula": "Ta5Ru", "space_group": "P4/mmm", "property": "optical response and colour of a metal", "method": {"name": "r²SCAN", "program": "dft", "known_error": "In our tests on 21 metals, its reflectance near 633 nm missed the measured one by 4 percentage points in the median, but by 19 to 28 in copper, TiN and AuAl₂, and in an earlier test by 38 in VN."}, "notes": ["The spectrum is that of independent particles, without local fields or spin–orbit coupling. The free electrons' damping isn't calculated, but taken as 0.1 eV. The transitions between bands are smeared by 0.1 eV, and their lifetimes, which would smooth peaks and dips, are left out.", "A reflectance is a flat surface's at normal incidence, and the colour is that of its mirror reflection in daylight. They and ε are means over polarisations. The film is free-standing and has that mean ε, and the sunlight is AM1.5G. The sphere is far smaller than the wavelength, and a value for a range is a mean over photon energy.", "The lowest plasmon is taken as the first energy at which ε₁ rises through zero with an ε₂ under 2, or under 5 if that zero is sharp. The strongest peak of energy loss can lie far higher. Over 8 eV ε₁ often grazes zero, so the plasmon can be many eV wide, and another zero could have counted. Its energy hasn't been tested against measurement."], "caution": "The crystal's structure or ground state is in some doubt; see the notes after the results.", "values": {"unscreened_plasma_energy_of_free_electrons_eV": 6.04, "least_unscreened_plasma_energy_over_polarisations_eV": 4.11, "polarisation_of_plasmon_and_onset": "across c", "lowest_plasmon_eV": 22.5, "interband_onset_eV": null, "reflectance_percent": {"450 nm": 53, "550 nm": 57, "633 nm": 61, "650 nm": 62}, "permittivity_at_633_nm": {"ε1": -5.2, "ε2": 24}, "interband_ε2": {"0.5 eV": 77, "0.75 eV": 44, "1 eV": 38, "1.25 eV": 31, "1.5 eV": 31, "2 eV": 23, "3 eV": 16, "5 eV": 14}, "plasmonic_quality_−ε1/ε2_at_633_nm": 0.21, "colour_CIELAB": {"L*": 80, "a*": 1, "b*": 4, "C*": 4}, "sunlight_absorbed_by_an_opaque_piece_percent": 36, "daylight_through_a_10_nm_film_percent": 20, "width_of_hyperbolic_range_eV": 0.0, "absorption_of_a_small_sphere_in_water_um2_per_um3": {"400 to 700 nm": 13, "700 to 1350 nm": 4.2}, "mean_interband_ε2_from_800_to_2500_nm": 40}, "structure": {"cell": {"a": 3.22, "c": 9.949}, "sites": [["Ta", "1a", 0, 0, 0], ["Ta", "2g", 0, 0, 0.3415], ["Ta", "2h", 0.5, 0.5, 0.1699], ["Ru", "1d", 0.5, 0.5, 0.5]], "relaxed_in": "r²SCAN", "starting_structure": "a calculated one from the Alexandria database"}, "ground_state": {"method": "r²SCAN", "program": "dft", "energy_above_hull_meV_per_atom": 20, "magnetic_order": "none"}, "notes_on_the_results": {"notes": ["The free electrons' plasma energy is 6.04 eV (6.8 across c and 4.1 along c). The plasmon is given for light polarised across c, where the crystal conducts best. That polarisation's ε₁ first rises through zero at 3.44 eV, but with an ε₂ of 14 that is too damped to count as a plasmon. The lowest zero that is sharp, or has little loss, is the plasmon at 22.50 eV.", "For light polarised across c, the ε₂ of the transitions between bands is already over 1 at 0.3 eV, the lowest energy that is looked at, so no onset is given. A clear window, in which it stays under 1 just above the plasmon, is looked for only where the plasmon lies under 5 eV.", "The absorption of a small sphere of it in water has no strong, clear peak between 0.5 and 5 eV, but rises to 35 μm² per μm³ by 5 eV. The sphere's plasmon needs ε₁ near −3.5 and a small ε₂.", "From 2.70 eV to 3.44 eV, ε₁ is negative for one polarisation and positive for another, and that is the widest of several such stretches. But to count as hyperbolic it has to be larger in size than ε₂ in both, and no such range is 0.05 eV wide. Within that stretch it comes nearest at 2.86 eV, where ε is −2.1 + 17i across c and 2.0 + 16i along c.", "The remaining notes are on the crystal's structure and ground state.", "The crystal lies 20 meV per atom above another structure of this formula, one from Alexandria in space group C2/m."]}, "run_times": {"this_property": ["r²SCAN single point with independent-particle optics (6 atoms, 588 k-points, 147-point k-mesh for the optics, 104 bands, k·p interpolation between the k-points): 54 s on 4 vCPUs (AMD EPYC)."]}}